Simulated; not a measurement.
{"material": "amorphous Hf₆₄Zr₃₆ oxide", "nominal_atomic_percent": {"Hf": 21.33, "O": 66.67, "Zr": 12.0}, "how_its_cells_were_made": "The learned potential PET-MAD-S 1.6 cooled 6 melts of about 100 atoms (starting temperature 4300 to 4500 K) at 95 to 290 K/ps, with its pressure corrected to DFT's, to 45% of their starting temperature, and then to 300 K in a few ps. VASP, in r²SCAN+rVV10 without spin, then relaxed each glass's atoms and volume at 0 K. Springs kept the hot anions from pairing. So fast a quench leaves more disorder than a real glass has, and the composition may really crystallise or unmix.", "cell": "Number 5 of 6. One cell's values scatter about the glass's.", "atoms_in_the_cell": {"Hf": 21, "O": 66, "Zr": 12}, "structure": {"method": "A learned potential's quench, last relaxed in r²SCAN+rVV10 by our DFT code.", "cubic_cell_side_angstrom": 10.644, "positions_angstrom": {"Hf": [[0.65, 9.99, 1.12], [3.73, 3.76, 2.79], [0.37, 2.12, 2.23], [8.72, 0.28, 3.8], [1.16, 5.94, 4.05], [4.78, 6.85, 7.98], [3.83, 8.82, 4.98], [9.19, 6.94, 2.2], [5.86, 6.46, 2.43], [9.62, 4.2, 10.12], [4.94, 4.71, 10.39], [3.81, 1.57, 0.09], [3.66, 8.33, 0.61], [1.95, 4.97, 7.61], [0.44, 7.75, 9.85], [9.07, 9.6, 6.95], [0.96, 1.58, 8.17], [4.6, 4.62, 5.63], [8.94, 3.62, 4.46], [7.02, 2.69, 1.91], [5.8, 9.79, 8.27]], "O": [[1.01, 6.75, 8.22], [8.25, 3.71, 0.74], [1.0, 4.5, 9.32], [3.34, 3.58, 6.96], [10.0, 0.78, 0.62], [4.44, 8.31, 9.36], [9.87, 5.26, 3.37], [7.07, 3.57, 3.76], [4.82, 5.2, 3.72], [10.25, 2.43, 9.39], [8.1, 1.77, 5.27], [8.15, 9.35, 2.58], [4.39, 2.63, 4.64], [0.08, 0.0, 3.04], [5.4, 8.34, 1.76], [0.01, 7.67, 3.41], [8.71, 4.67, 6.2], [2.25, 7.62, 4.61], [2.5, 1.14, 6.78], [10.24, 6.04, 0.41], [4.66, 2.02, 2.01], [8.83, 5.59, 8.69], [9.0, 2.12, 2.76], [2.14, 5.19, 2.46], [5.75, 4.35, 1.57], [5.88, 3.21, 6.67], [6.23, 5.68, 9.11], [5.38, 0.57, 6.74], [5.03, 2.91, 9.52], [9.35, 8.12, 8.67], [4.61, 0.43, 9.19], [2.42, 9.23, 2.12], [7.49, 6.68, 0.98], [0.19, 2.78, 4.31], [0.83, 3.16, 6.94], [0.69, 5.57, 5.98], [9.94, 10.51, 5.39], [3.29, 3.68, 0.68], [4.77, 8.6, 6.71], [0.38, 3.65, 1.05], [2.3, 2.2, 3.22], [6.72, 7.91, 7.95], [4.82, 10.38, 4.06], [0.21, 8.47, 6.44], [6.06, 5.91, 6.41], [2.0, 1.04, 1.13], [8.63, 7.6, 6.1], [7.95, 2.96, 8.81], [6.96, 9.17, 10.25], [4.39, 10.41, 1.0], [2.57, 1.99, 9.21], [9.98, 8.47, 0.83], [5.15, 7.62, 4.15], [10.15, 0.17, 8.22], [6.81, 0.88, 3.09], [2.01, 7.1, 0.31], [3.5, 6.1, 6.62], [7.4, 9.74, 5.42], [7.14, 1.12, 0.46], [2.37, 10.31, 4.61], [2.61, 4.42, 4.7], [1.51, 9.41, 10.04], [7.56, 6.83, 3.6], [3.5, 5.49, 9.12], [7.65, 10.62, 8.17], [4.34, 6.34, 0.93]], "Zr": [[1.81, 5.09, 0.43], [6.58, 9.99, 1.48], [6.1, 1.44, 5.03], [3.35, 0.37, 2.81], [0.71, 9.17, 4.62], [4.26, 1.94, 7.76], [7.69, 7.37, 9.67], [9.94, 6.53, 7.06], [8.66, 1.14, 9.62], [6.82, 7.75, 5.35], [2.02, 2.54, 5.32], [7.32, 4.36, 7.62]]}}, "density": {"method": "The volume that VASP's r²SCAN+rVV10 gave after the learned potential's quench.", "known_error": "It was 4% from the measured density (root mean square) in 45 oxide glasses and dense films.", "g_per_cm3": 8.12}, "thermal_conductivity": {"method": "Calculated by the harmonic theory of Allen and Feldman, in r²SCAN+rVV10 without spin, by our plane-wave PAW DFT code. That relaxed the cell's atoms again at its volume, to 0.003 eV/Å, and found its force constants by perturbation theory, at 500 eV and Γ. They were interpolated to 4×4×4 wavevectors, with the long-ranged forces of the Born charges. A mode's diffusivity sums its couplings to the others by the heat flux, and we gave that sum's delta function a Gaussian's standard deviation of 1.2 meV, which is four spacings of the lower half of the modes. The modes have Bose–Einstein statistics, and the structure is frozen at every temperature. Anharmonicity, the long free paths of sound waves, any electrons' heat and a film's interfaces are left out.", "known_error": "It usually reads low, and it failed its check on films. For about 55 bulk oxide glasses at room temperature, it gave a median 0.8 of the measured value, and 0.65 to 1.1 for eight in ten. About a quarter of those were measured as diffusivities, which we multiplied by our own heat capacities. For 19 oxide and nitride films the median was 0.8 too, but that range was 0.5 to 1.6, and it predicted the changes between one laboratory's films no better than assuming none. In–Zn and In–Ga–Zn oxides read 0.45 to 0.75, and no oxide of Hf or Zr could be checked. Other temperatures are nearly unchecked, and the cold values can be much lower still, as Si₃N₄'s was at 100 K.", "at_300_k_w_per_m_k": 0.92, "along_x_y_and_z_at_300_k_w_per_m_k": [0.9, 0.884, 0.978], "by_temperature_w_per_m_k": {"100 K": 0.432, "150 K": 0.613, "200 K": 0.75, "250 K": 0.849, "300 K": 0.92, "400 K": 1.01, "500 K": 1.06, "600 K": 1.09}}, "dielectric_response": {"method": "Perturbation theory in r²SCAN+rVV10 by our DFT code, on a shifted 2×2×2 mesh, with the ions' part from the harmonic modes at Γ. One soft mode can dominate that part in a cell.", "known_error": "These weren't themselves checked against measurements. In 356 oxide cells both constants were a median 2% above those of a method in VASP, whose static constant erred by about 25% against measured oxides. That one was 1.6 to 1.8 times too high for five of nine films with much La or Zr, and only 0.4 to 0.6 of the four highest measured constants, those of Nb₂O₅, SrTa₂O₆, LaLuO₃ and a bismuth borate.", "electronic_dielectric_constant": 4.57, "static_dielectric_constant": 23.1, "mean_born_charges_e": {"Hf": 5.03, "O": -2.54, "Zr": 5.15}}, "notes_on_the_results": {"remarks": ["2 of the 6 melts showed Bragg peaks at first, and ended amorphous only when cooled again, faster."]}, "run_times": ["r²SCAN+rVV10 relaxation, perturbation theory with a field and Allen–Feldman sums in our DFT code (99 atoms): 838 s on 16 vCPUs (AMD EPYC)."]}